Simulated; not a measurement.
{"formula": "Ca2Pt3CuAl4", "space_group": "P-4m2", "property": "Bader charges", "method": {"name": "r²SCAN, with Bader's analysis of the density", "program": "our DFT code", "known_error": "In our tests on over 100 crystals, our DFT code's and VASP's mean charges of an element differed by 0.01 e in the median, and by about 0.3 e at most, in perchlorates, where our DFT code's match a calculation with all the electrons."}, "notes": ["Sites are numbered by element in the order of the structure's list, and are given only where an element's atoms differ by 0.05 e or more.", "A Bader charge is not an oxidation state: in a salt it's usually smaller, and in an alloy it also counts how the atoms share the space.", "Our own script averages the atoms' charges, and gives any maximum of the density on a bond between two like atoms of a non-metal or metalloid to those atoms.", "Electrons between the atoms, as in an electride, count as an atom's unless the density has a maximum there.", "The values leave out spin–orbit coupling."], "values": {"mean_charges_e": {"Ca": 1.44, "Pt": -3.0, "Cu": -0.93, "Al": 1.76}, "charges_of_unlike_sites_e": {"Pt1": -2.54, "Pt2": -3.24, "Al1": 1.86, "Al2": 1.85, "Al3": 1.67}, "mean_basin_volumes_Å3": {"Ca": 13.6, "Pt": 35.3, "Cu": 19.9, "Al": 8.0}}, "structure": {"cell": {"a": 4.26, "c": 10.201}, "sites": [["Ca", "2g", 0, 0.5, 0.2438], ["Pt", "1a", 0, 0, 0], ["Pt", "2g", 0, 0.5, 0.6342], ["Cu", "1b", 0.5, 0.5, 0], ["Al", "1c", 0.5, 0.5, 0.5], ["Al", "1d", 0, 0, 0.5], ["Al", "2g", 0, 0.5, 0.8777]], "relaxed_in": "r²SCAN", "starting_structure": "a calculated one from the Alexandria database"}, "ground_state": {"method": "r²SCAN", "program": "our DFT code", "energy_above_hull_meV_per_atom": 16, "magnetic_order": "none"}, "run_times": {"this_property": ["Our DFT code, r²SCAN single point with Bader charges (10 atoms, 486 k-points): 46 s on 4 vCPUs (AMD EPYC)."]}}